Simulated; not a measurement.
{"formula": "NdPdAs", "space_group": "P6_3/mmc", "property": "Seebeck coefficient against doping and temperature", "of": {"carriers": "holes"}, "method": {"name": "Boltzmann equation at a constant relaxation time, on r²SCAN's bands with spin–orbit coupling", "program": "VASP 6.6.1 and BoltzTraP2 26.3.1", "known_error": "In our tests on six undoped semimetals at 300 K, it had the wrong sign in four, and missed the measured coefficients by 9 to 177 μV/K. In later tests with our DFT code on ScAs and WSi₂, whose bands overlap by over 1 eV, it had the right signs, and missed their small coefficients by up to 7 μV/K. Our only test on a doped crystal whose bands overlap by over 0.1 eV in r²SCAN was Cu₃SbSe₄, which is really a semiconductor, and there it missed measured coefficients by up to 340 μV/K."}, "notes": ["The bands are VASP's, with its own PAW files, since our DFT code can't give spin–orbit coupling with the PAW files that we made to hold 4f in the core. So their gap without the coupling can differ from the ground state's.", "Each mass is that of one parabolic band with as many holes and the same conductivity or Seebeck coefficient. Those are of the holes alone, and count the undoped crystal's own among them.", "The values without an axis are for grains of all orientations side by side.", "While one sign of carrier conducts, the coefficient depends on how the relaxation time changes with energy, and not on its length. The second set of values has scattering in proportion to the density of states, which in doped crystals missed measurements by more, nearly always falling short, and sometimes had the wrong sign. Among undoped semimetals it had the measured sign in CoSi, NbP, NbAs, TaAs and ScAs, but on r²SCAN's bands not in Fe₂VAl.", "Doping only moves the Fermi level in the static crystal's bands, which is crude at 10²¹ per cm³. Phonon drag and polarons are left out, and whether the crystal can be so doped or so heated isn't calculated.", "The remaining notes are on the crystal's structure and ground state.", "Nd is calculated as trivalent, with its 4f electrons held in the core, so their moment and levels are left out. Its PAW file is pslibrary's, regenerated with an added f projector that was set by agreement with VASP."], "caution": "Some of these results are doubtful; see the notes after them.", "structure": {"cell": {"a": 4.352, "c": 7.854}, "sites": [["Nd", "2a", 0, 0, 0], ["Pd", "2c", "1/3", "2/3", 0.25], ["As", "2d", "1/3", "2/3", 0.75]], "relaxed_in": "r²SCAN", "starting_structure": "a calculated one from the Materials Project"}, "values": {"net_doping_per_cm3": [1e+18, 1e+19, 1e+20, 1e+21], "seebeck_coefficient_microvolt_per_K": {"300 K": [-7, -7, -6, 10], "600 K": [-13, -13, -10, 15], "900 K": [-15, -14, -12, 16]}, "seebeck_coefficient_with_scattering_by_density_of_states_microvolt_per_K": {"300 K": [66, 67, 69, 42], "600 K": [103, 103, 101, 47], "900 K": [92, 91, 88, 44]}, "seebeck_coefficient_by_axis_microvolt_per_K": {"a": {"300 K": [-1, -1, -1, 11], "600 K": [0, 0, 1, 19], "900 K": [3, 3, 5, 23]}, "c": {"300 K": [-46, -46, -41, -3], "600 K": [-86, -86, -81, -19], "900 K": [-112, -111, -108, -48]}}, "conductivity_over_relaxation_time_1e18_per_ohm_m_s": {"300 K": [78, 78, 78, 82], "600 K": [83, 83, 83, 87], "900 K": [90, 90, 90, 94]}, "conductivity_over_relaxation_time_by_axis_1e18_per_ohm_m_s": {"a": {"300 K": [100, 100, 100, 110], "600 K": [110, 110, 110, 120], "900 K": [110, 110, 110, 130]}, "c": {"300 K": [31, 31, 30, 26], "600 K": [37, 36, 35, 27], "900 K": [42, 41, 40, 30]}}, "undoped_seebeck_coefficient_microvolt_per_K": {"300 K": -7, "600 K": -13, "900 K": -15}, "undoped_seebeck_coefficient_with_scattering_by_density_of_states_microvolt_per_K": {"300 K": 66, "600 K": 103, "900 K": 92}, "undoped_seebeck_coefficient_by_axis_microvolt_per_K": {"a": {"300 K": -1, "600 K": 0, "900 K": 3}, "c": {"300 K": -46, "600 K": -86, "900 K": -112}}, "undoped_conductivity_over_relaxation_time_1e18_per_ohm_m_s": {"300 K": 78, "600 K": 83, "900 K": 90}, "undoped_conductivity_over_relaxation_time_by_axis_1e18_per_ohm_m_s": {"a": {"300 K": 100, "600 K": 110, "900 K": 110}, "c": {"300 K": 31, "600 K": 37, "900 K": 42}}, "undoped_carriers_of_each_sign_per_cm3": {"300 K": 6.9e+20, "600 K": 7.7e+20, "900 K": 8.8e+20}, "fermi_level_below_the_valence_band_top_eV": {"300 K": [1.03, 1.03, 1.03, 1.15], "600 K": [1.05, 1.05, 1.06, 1.18], "900 K": [1.09, 1.09, 1.1, 1.21]}, "conductivity_mass_in_electron_masses": {"300 K": [0.35, 0.35, 0.36, 0.37], "600 K": [0.36, 0.36, 0.36, 0.38], "900 K": [0.37, 0.37, 0.37, 0.4]}, "seebeck_mass_in_electron_masses": {"300 K": [0.71, 0.71, 0.71, 0.54], "600 K": [0.63, 0.63, 0.63, 0.54], "900 K": [0.58, 0.58, 0.57, 0.53]}, "highest_power_factor_over_relaxation_time_1e10_W_per_m_K2_s": {"300 K": 0.81, "600 K": 1.9, "900 K": 2.3}, "doping_at_that_power_factor_per_cm3": {"300 K": 1e+21, "600 K": 1e+21, "900 K": 1e+21}, "seebeck_coefficient_at_that_power_factor_microvolt_per_K": {"300 K": 10, "600 K": 15, "900 K": 16}, "overlap_of_these_bands_eV": 1.14}, "ground_state": {"method": "r²SCAN", "program": "our DFT code", "energy_above_hull_meV_per_atom": 0, "magnetic_order_without_4f_moments": "none"}, "notes_on_the_results": {"notes": ["The undoped crystal's own electrons and holes change the coefficient by 10 μV/K or more up to 10²⁰ per cm³ at 300 K, up to 10²¹ at 600 K and up to 10²¹ at 900 K, and the second set's often at heavier doping and lower temperature too. Those values, of which some even have their sign reversed, hang on the overlap, and on giving electrons and holes the same relaxation time. r²SCAN can close a real gap. In our DFT code and without spin–orbit coupling, HSE06 gives these bands no gap.", "The bands have an overlap of 1.14 eV, against an overlap of 1.15 eV without spin–orbit coupling. A narrow gap or an overlap can change much with the method, and these results with it. The 4f electrons of Nd are held in the core. That leaves out their moments, which would scatter the carriers, and their levels, which may lie in the gap and trap them.", "Within 0.3 eV of their top, the valence bands have maxima at Γ (one valley).", "BoltzTraP2 interpolated the bands from 716 k-points that symmetry leaves distinct, and misses further points in and around the overlap by about 5 meV.", "If the real crystal has a gap, even HSE06 may leave it too narrow or closed, since the structure was relaxed without one, which can move the bonds that set it.", "The undoped values hang on the overlap, and the coefficient above all on the assumption that electrons and holes have the same relaxation time. At 300, 600 and 900 K the two sets disagree even in its sign, so the bands alone don't settle it.", "The highest power factor is sought among the dopings of 10¹⁷ to 10²¹ per cm³ that give the coefficient the carriers' own sign, and leave the Fermi level within 0.5 eV of the overlap. At 300, 600 and 900 K it is still rising at one of those limits. At 300, 600 and 900 K its coefficient is under 100 μV/K in size, so the carriers' own conduction of heat would leave a poor thermoelectric.", "The remaining notes are on the crystal's structure and ground state.", "The crystal's relaxation began in space group P6_3mc with 6 atoms in the primitive cell, and ended within 0.03 Å of the higher symmetry of space group P6_3/mmc."]}, "run_times": {"this_property": ["VASP, r²SCAN single point, 2 runs (6 atoms): 46 s (75 k-points, light settings) and 2.2 min (405 k-points) on 4 vCPUs (AMD EPYC).", "VASP, r²SCAN single point with band energies (6 atoms, 405 k-points, bands at 90 k-points): 5.5 min on 4 vCPUs (AMD EPYC).", "VASP, r²SCAN+SOC single point with band energies, 4 runs (6 atoms, 600 k-points): from 10 min (bands at 36 k-points) to 37 min (bands at 247 k-points) on 16 vCPUs, summing to 1.7 h.", "BoltzTraP2, band interpolation and Boltzmann transport (6 atoms, 22 bands, 716 irreducible k-points): 44 s on 4 vCPUs (Intel Xeon).", "BoltzTraP2, band interpolation and search for valleys (6 atoms, 22 bands, 716 irreducible k-points): 31 s on 4 vCPUs (Intel Xeon).", "Together these used 27 vCPU-hours."]}}